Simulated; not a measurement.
{"formula": "Na3In(PO4)2", "space_group": "C2/m", "property": "spin–orbit splittings at the band edges", "method": {"name": "r²SCAN with spin–orbit coupling", "program": "dft", "known_error": "In our tests on 11 semiconductors with no atom heavier than tellurium, r²SCAN's split-off energies were typically 5% under the measured ones (in Carrier and Wei, arXiv:cond-mat/0403409), while its gaps are usually too narrow, and its spin splittings have had only one test against measurement (Sakano et al., arXiv:1205.3005)."}, "notes": ["The bands, and so the gap, were made self-consistent with spin–orbit coupling, with no atom moved.", "The crystal has an inversion, which with time reversal keeps every level twofold, so no band's spins are split.", "Coordinates of k are in the reciprocal axes of the conventional cell.", "The remaining notes are on the crystal's structure and ground state.", "The gap in r²SCAN is typically 20 to 30% too narrow, by our tests."], "values": {"r²SCAN_gap_without_the_coupling_eV": 4.24, "r²SCAN_gap_with_the_coupling_eV": 4.24, "valence_top_at": "zone-boundary point k = (1, 0, 0)", "conduction_bottom_at": "Γ", "valence_spin_splitting_meV": 0, "valence_spin_splitting_coefficient_α_eV_Å": 0, "conduction_spin_splitting_meV": 0, "conduction_spin_splitting_coefficient_α_eV_Å": 0}, "structure": {"cell": {"a": 8.636, "b": 5.465, "c": 7.023, "beta": 90.14}, "sites": [["Na", "2a", 0, 0, 0], ["Na", "4i", 0.3104, 0, 0.7852], ["In", "2c", 0, 0, 0.5], ["P", "4i", 0.3469, 0, 0.2774], ["O", "4i", 0.2454, 0, 0.4571], ["O", "4i", 0.2494, 0, 0.0989], ["O", "8j", 0.0452, 0.2701, 0.7214]], "relaxed_in": "r²SCAN", "starting_structure": "a measured one from the Crystallography Open Database"}, "ground_state": {"method": "r²SCAN", "program": "dft", "energy_above_hull_meV_per_atom": 0, "magnetic_order": "none"}, "notes_on_the_results": {"notes": ["Without the coupling, neither edge is a threefold level that lies clear of the other bands, so no split-off energy is given.", "The remaining notes are on the crystal's structure and ground state.", "The crystal's relaxation began in space group P2_1/m with 28 atoms in the primitive cell, and ended within 0.03 Å of the higher symmetry of space group C2/m."]}, "run_times": {"this_property": ["r²SCAN+SOC single point with band energies (14 atoms, 64 k-points, with a search for the band edges over many further k-points): 14 s on 16 vCPUs (AMD EPYC)."]}}